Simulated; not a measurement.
{"material": "amorphous Hf₅₅La₃₆Ta₉ oxide", "nominal_atomic_percent": {"Hf": 19.2, "La": 12.57, "O": 65.1, "Ta": 3.14}, "how_its_cells_were_made": "The learned potential PET-MAD-S 1.6 cooled 6 melts of about 102 atoms (starting temperature 4100 to 4500 K) at 91 to 99 K/ps, with its pressure corrected to DFT's, to 45% of their starting temperature, and then to 300 K in a few ps. VASP, in r²SCAN+rVV10 without spin, then relaxed each glass's atoms and volume at 0 K. Springs kept the hot anions from pairing. So fast a quench leaves more disorder than a real glass has, and the composition may really crystallise or unmix.", "cell": "Number 1 of 6. One cell's values scatter about the glass's.", "atoms_in_the_cell": {"Hf": 19, "La": 13, "O": 65, "Ta": 3}, "structure": {"method": "A learned potential's quench, last relaxed in r²SCAN+rVV10 by our DFT code.", "cubic_cell_side_angstrom": 11.143, "positions_angstrom": {"Hf": [[2.07, 10.06, 6.03], [4.6, 5.0, 7.85], [8.13, 2.41, 0.45], [5.19, 8.14, 6.42], [3.59, 9.91, 3.23], [4.37, 8.24, 0.66], [5.46, 0.09, 6.05], [0.51, 3.38, 0.54], [2.87, 1.93, 5.58], [1.39, 7.07, 0.11], [6.73, 7.16, 9.7], [5.32, 3.82, 4.88], [3.06, 9.26, 9.12], [7.2, 0.67, 3.15], [10.0, 5.26, 9.06], [10.99, 8.78, 8.95], [2.14, 3.34, 8.23], [2.42, 11.08, 0.38], [8.6, 3.74, 3.48]], "La": [[0.0, 7.96, 3.83], [9.12, 10.63, 6.63], [6.04, 11.0, 9.6], [9.51, 5.89, 1.28], [10.75, 1.04, 9.6], [5.9, 6.23, 2.72], [1.68, 6.57, 7.02], [7.38, 2.83, 7.87], [8.85, 9.53, 0.59], [3.92, 4.23, 10.94], [0.09, 0.82, 3.09], [1.99, 4.78, 3.56], [8.26, 6.11, 5.96]], "O": [[1.18, 10.4, 9.66], [8.83, 1.73, 2.7], [3.46, 0.29, 6.72], [10.44, 0.9, 5.36], [2.11, 4.11, 1.33], [1.63, 7.73, 9.18], [4.27, 5.3, 4.03], [2.47, 8.9, 0.08], [2.68, 5.25, 8.73], [3.08, 8.73, 7.17], [4.71, 8.33, 9.72], [4.99, 0.45, 3.49], [8.43, 7.72, 2.44], [8.53, 6.29, 10.15], [10.58, 3.62, 2.21], [4.99, 2.04, 5.92], [5.12, 3.84, 1.77], [8.6, 4.77, 7.83], [9.57, 10.16, 8.91], [0.97, 2.89, 4.78], [0.38, 9.49, 6.96], [0.65, 6.78, 1.95], [9.04, 0.64, 0.13], [1.82, 10.44, 2.19], [0.83, 6.21, 4.98], [10.71, 8.22, 10.91], [9.13, 8.39, 5.29], [6.41, 1.4, 1.38], [7.13, 9.96, 2.34], [9.26, 3.47, 5.45], [6.09, 7.12, 0.56], [0.72, 1.29, 0.76], [5.57, 5.45, 9.5], [7.25, 9.11, 10.19], [7.3, 10.65, 4.9], [7.01, 0.62, 7.36], [3.74, 11.01, 9.85], [6.96, 2.2, 10.03], [1.49, 2.76, 9.96], [9.39, 5.58, 3.65], [4.55, 9.61, 5.09], [9.71, 3.33, 10.5], [9.66, 1.79, 7.65], [7.0, 4.89, 4.29], [5.49, 9.8, 7.54], [3.53, 1.69, 0.91], [4.14, 3.16, 8.73], [1.35, 1.8, 7.12], [3.13, 3.91, 6.34], [2.14, 0.36, 4.51], [4.1, 6.51, 6.64], [0.24, 5.38, 10.72], [4.24, 10.23, 1.25], [10.45, 6.96, 8.09], [2.05, 8.88, 4.45], [6.58, 2.51, 3.83], [9.65, 10.01, 3.24], [6.7, 7.3, 7.59], [3.28, 6.48, 0.48], [3.65, 2.74, 3.77], [7.91, 4.16, 1.58], [4.26, 8.08, 2.68], [6.58, 7.8, 4.72], [0.21, 4.16, 7.62], [6.1, 4.43, 6.64]], "Ta": [[7.95, 8.92, 3.82], [10.77, 2.61, 6.21], [4.73, 2.07, 2.25]]}}, "density": {"method": "The volume that VASP's r²SCAN+rVV10 gave after the learned potential's quench.", "known_error": "It was 4% from the measured density (root mean square) in 45 oxide glasses and dense films.", "g_per_cm3": 8.14}, "thermal_conductivity": {"method": "Calculated by the harmonic theory of Allen and Feldman, in r²SCAN+rVV10 without spin, by our plane-wave PAW DFT code. That relaxed the cell's atoms again at its volume, to 0.003 eV/Å, and found its force constants by perturbation theory, at 500 eV and Γ. They were interpolated to 4×4×4 wavevectors, with the long-ranged forces of the Born charges. A mode's diffusivity sums its couplings to the others by the heat flux, and we gave that sum's delta function a Gaussian's standard deviation of 1 meV, which is four spacings of the lower half of the modes. The modes have Bose–Einstein statistics, and the structure is frozen at every temperature. Anharmonicity, the long free paths of sound waves, any electrons' heat and a film's interfaces are left out.", "known_error": "It usually reads low, and it failed its check on films. For about 55 bulk oxide glasses at room temperature, it gave a median 0.8 of the measured value, and 0.65 to 1.1 for eight in ten. About a quarter of those were measured as diffusivities, which we multiplied by our own heat capacities. For 19 oxide and nitride films the median was 0.8 too, but that range was 0.5 to 1.6, and it predicted the changes between one laboratory's films no better than assuming none. In–Zn and In–Ga–Zn oxides read 0.45 to 0.75, and no oxide of Hf or Zr could be checked. Other temperatures are nearly unchecked, and the cold values can be much lower still, as Si₃N₄'s was at 100 K.", "cautions": ["Some of these results are doubtful; see the notes after them."], "at_300_k_w_per_m_k": 0.748, "along_x_y_and_z_at_300_k_w_per_m_k": [0.686, 0.785, 0.772], "by_temperature_w_per_m_k": {"100 K": 0.392, "150 K": 0.528, "200 K": 0.628, "250 K": 0.699, "300 K": 0.748, "400 K": 0.808, "500 K": 0.84, "600 K": 0.859}, "notes_on_the_results": {"cautions": ["In this cell, some interpolated modes away from Γ are imaginary, and are left out."]}}, "dielectric_response": {"method": "Perturbation theory in r²SCAN+rVV10 by our DFT code, on a shifted 2×2×2 mesh, with the ions' part from the harmonic modes at Γ. One soft mode can dominate that part in a cell.", "known_error": "These weren't themselves checked against measurements. In 356 oxide cells both constants were a median 2% above those of a method in VASP, whose static constant erred by about 25% against measured oxides. That one was 1.6 to 1.8 times too high for five of nine films with much La or Zr, and only 0.4 to 0.6 of the four highest measured constants, those of Nb₂O₅, SrTa₂O₆, LaLuO₃ and a bismuth borate.", "electronic_dielectric_constant": 4.33, "static_dielectric_constant": 25.6, "mean_born_charges_e": {"Hf": 4.86, "La": 4.29, "O": -2.54, "Ta": 5.75}}, "run_times": ["r²SCAN+rVV10 relaxation, perturbation theory with a field and Allen–Feldman sums in our DFT code (100 atoms): 794 s on 16 vCPUs (AMD EPYC)."]}